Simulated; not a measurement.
{"material": "amorphous SiO₂/largely crystalline HfO₂ with an oxide layer of 75% Sn and 25% Nb", "family": "dipole layers between amorphous silica and largely crystalline hafnia", "design": {"dopant": "Sn", "codopant": "Nb", "share": 25}, "added_cations_1e14_per_cm2": {"Nb": 1.81, "Sn": 5.44}, "method": "Learned potentials made this structure. NEP89 quenched the two films, and PET-MAD relaxed them, and then, with every mass set to 25 u, melted the middle of the stack at 5000 K, held it at 3200 K for 4.5 ps, cooled it to 1400 K in 9 ps and then to 100 K, and relaxed it. r²SCAN at 500 eV (PAW, Γ point, dipole correction) then relaxed it for up to 12 steps, towards 0.12 eV/Å. Atoms tagged 0 stayed where the potentials put them, and those tagged 2 moved as one body. The undoped stacks' and crystalline oxides' values were calculated beforehand in the DFT code, with the same PAW files. A threshold shift is the vacuum step of a blank, which is the same stack with a layer of HfO₂, less this stack's.", "check_against_measurements": "This method missed its check: for six elements, differences between mean shifts were 0.32 V off, where 0.25 was allowed and predicting no change gives 0.44. That supports a large change's direction, and not its size. The other quantities are unchecked. No measured shift was compared for Nb. No measured shift was compared for Sn.", "limits": "There is no silicon channel, gate metal or fixed charge, and the layer was put at the interface by hand. The potentials have no explicit long-range electrostatics. PET-MAD's energies favour large dipoles more than r²SCAN's do, so it probably exaggerates differences between layers. The slab's free faces can set its gap. The melt's height is fixed by an assumed volume for each oxide, which the added thickness mostly repeats.", "note": "This is one small glass. Its step scatters from glass to glass by 0.6 to 1.2 V, depending on the layer, so only the mean of many is a prediction. A state's shares are as the DFT code divides it among the atoms, and another division would give other shares.", "zero_of_the_shifts": "The blank only adds HfO₂ to HfO₂, which should shift nothing, yet its vacuum step lies 0.26 ± 0.05 V from that of the stack with no layer, for an unknown cause. So the zero of these shifts is unsure by about that much, and those from the blank were mostly more negative than the measured ones. This layer's mean shift is negative from the blank and positive from the stack with no layer, so the calculation doesn't show which way it moves a threshold.", "threshold_shift_of_all_cells_V": {"mean": -0.129, "standard_error": 0.076, "cells": 112, "mean_from_the_stack_with_no_layer": 0.129}, "r2SCAN": {"vacuum_step_hafnia_less_silica_eV": -2.154, "slab_gap_eV": 2.908, "highest_filled_state_shares": {"O": 0.92, "Si": 0.02, "Hf": 0.01, "Sn": 0.05, "Nb": 0.0}, "lowest_empty_state_shares": {"O": 0.32, "Si": 0.0, "Hf": 0.06, "Sn": 0.01, "Nb": 0.61}, "threshold_shift_V": 1.1, "largest_force_left_eV_per_angstrom": 0.061, "dopants": {"Nb": {"effective_coordination_number": 5.2, "oxygen_bond_angstrom": 1.966, "share_of_its_oxygens_on_Si": 0.17, "share_of_its_oxygens_on_Hf": 0.75}, "Sn": {"effective_coordination_number": 4.55, "oxygen_bond_angstrom": 2.058, "share_of_its_oxygens_on_Si": 0.33, "share_of_its_oxygens_on_Hf": 0.62}}, "Si_O_Si_bridges": 40, "oxygens_on_one_Si": 16, "O_O_bonds": 1}, "structure_from_the_learned_potentials": {"cell_angstrom": [10.5, 10.5, 30.0], "elements": "O Si O O O Si Si Si Si O O Si O O Si O O Si O O O Si O O O O O Si Si Si O O O O O Si O Si O Si O O O Si Si O O O Si Si O O Si O Si O O O O O O Si O O Si O O O O O O Si Hf O O Hf O Hf O Hf O O Hf O Hf O O O O O Hf Hf Hf O O Hf O O O Hf O Hf O Hf O O O O Hf Hf Hf Hf O Hf O O O Hf O O O O O Hf O Hf O O O O Hf O O O O Hf O O O O O Hf O O O O O O O O O O O Sn O Sn Nb O O O Sn Sn O Nb Sn Sn O O O", "tags": "0001011010000111101011011110001101000101110000011001111010000110010101112222112111222211111122212211222211112211122221122121221111122111212222111111111111111111111111111", "positions_angstrom": [[9.705, 2.914, 5.578], [5.353, 4.503, 6.989], [2.316, 9.972, 6.103], [6.146, 3.822, 10.933], [0.91, 6.389, 7.918], [0.971, 0.752, 14.699], [6.122, 2.567, 16.173], [0.956, 6.766, 6.319], [0.224, 6.984, 11.581], [6.154, 0.969, 8.184], [7.594, 1.298, 6.016], [10.492, 2.656, 8.728], [0.578, 3.699, 7.633], [5.782, 8.701, 9.056], [5.146, 2.63, 11.468], [1.276, 7.129, 10.318], [1.898, 10.153, 10.68], [9.18, 1.547, 6.354], [5.459, 9.726, 10.075], [6.654, 5.392, 6.609], [1.197, 3.979, 11.952], [2.373, 10.18, 12.235], [1.204, 1.643, 9.106], [3.766, 0.482, 12.461], [9.98, 8.417, 11.779], [6.117, 1.899, 12.562], [9.507, 6.591, 17.227], [7.882, 5.614, 7.615], [3.874, 9.891, 6.639], [2.011, 6.292, 9.104], [4.15, 7.626, 14.959], [6.388, 6.375, 10.208], [5.508, 2.968, 6.472], [9.759, 5.659, 11.313], [10.183, 0.298, 6.005], [0.75, 9.684, 6.568], [4.953, 0.424, 5.936], [7.05, 7.719, 9.542], [9.308, 1.839, 7.953], [2.672, 4.493, 11.427], [9.845, 0.038, 10.236], [3.722, 3.308, 11.802], [0.666, 5.363, 5.496], [6.073, 1.426, 6.618], [3.725, 6.947, 6.802], [9.153, 5.271, 6.77], [5.13, 4.514, 8.61], [2.407, 4.862, 9.823], [10.127, 4.062, 11.512], [10.303, 4.247, 6.311], [4.221, 5.457, 6.344], [9.937, 3.338, 10.069], [0.829, 0.102, 9.554], [8.388, 0.059, 12.439], [6.317, 4.813, 9.703], [3.804, 10.355, 8.203], [9.152, 3.3, 12.588], [2.442, 7.147, 5.866], [4.506, 8.368, 6.564], [0.769, 9.697, 8.201], [0.193, 8.203, 6.102], [9.011, 9.597, 11.27], [7.434, 2.192, 15.19], [7.91, 7.113, 8.265], [4.909, 0.551, 9.153], [1.174, 0.311, 13.151], [7.689, 4.542, 8.836], [4.692, 1.696, 10.202], [3.37, 6.848, 8.398], [2.91, 8.692, 12.713], [7.871, 8.701, 10.506], [3.186, 2.242, 16.297], [0.958, 6.45, 24.066], [0.95, 2.448, 22.497], [0.958, 4.973, 22.682], [4.456, 1.196, 24.078], [7.571, 0.547, 19.869], [3.142, 10.245, 18.858], [2.708, 5.3, 24.498], [0.855, 2.341, 20.347], [0.876, 6.76, 13.007], [9.984, 1.37, 14.98], [6.206, 3.86, 22.971], [6.208, 0.048, 24.504], [0.955, 1.193, 24.077], [7.954, 10.227, 22.683], [9.474, 8.813, 16.019], [4.873, 0.666, 19.555], [2.741, 8.904, 20.629], [6.324, 6.723, 17.035], [5.97, 5.166, 18.341], [4.37, 2.398, 20.392], [7.957, 6.449, 24.068], [4.453, 7.697, 22.49], [0.956, 10.228, 22.676], [9.447, 1.958, 16.936], [2.705, 2.49, 24.452], [7.952, 2.45, 22.492], [2.709, 3.642, 17.05], [9.484, 10.253, 19.263], [6.209, 7.739, 24.445], [7.956, 1.198, 24.076], [4.457, 10.224, 22.689], [2.706, 3.858, 22.976], [9.798, 1.119, 20.712], [0.486, 8.851, 18.633], [7.829, 5.579, 19.051], [9.66, 3.668, 20.888], [6.206, 9.111, 22.973], [9.705, 9.114, 22.962], [2.698, 6.739, 13.724], [9.724, 5.019, 18.506], [7.964, 8.564, 18.852], [4.457, 6.444, 24.073], [2.7, 7.742, 24.443], [9.699, 2.494, 24.454], [7.952, 7.699, 22.483], [0.881, 7.689, 20.335], [2.502, 1.19, 20.175], [9.707, 5.304, 24.496], [4.456, 4.973, 22.682], [9.729, 8.87, 20.873], [9.707, 7.745, 24.433], [4.525, 7.613, 20.341], [4.453, 2.446, 22.493], [2.705, 9.11, 22.968], [8.491, 0.295, 17.535], [2.703, 3.65, 20.843], [2.585, 6.319, 20.372], [6.223, 8.639, 20.915], [7.796, 7.232, 20.401], [9.708, 0.05, 24.493], [6.207, 5.298, 24.496], [9.912, 6.39, 20.127], [4.39, 3.898, 19.008], [8.089, 2.444, 20.378], [2.702, 0.048, 24.497], [6.19, 1.66, 17.49], [7.956, 4.977, 22.68], [0.959, 7.699, 22.479], [6.203, 2.49, 24.447], [9.704, 3.862, 22.977], [6.24, 3.233, 20.764], [2.713, 8.711, 17.43], [5.94, 6.212, 20.319], [4.168, 6.324, 18.317], [1.224, 9.914, 15.618], [1.342, 6.999, 15.58], [4.847, 8.893, 18.711], [3.242, 1.042, 17.381], [6.324, 9.225, 16.625], [1.436, 5.928, 17.942], [3.322, 5.81, 12.103], [7.971, 7.884, 16.914], [2.528, 4.916, 14.555], [4.995, 9.4, 12.883], [2.675, 4.907, 19.095], [10.241, 3.951, 16.641], [0.977, 3.92, 19.112], [6.315, 4.063, 16.744], [1.392, 4.906, 16.088], [6.453, 10.402, 18.325], [4.628, 2.399, 15.536], [0.746, 8.387, 16.62], [8.015, 1.841, 13.264], [4.567, 7.9, 16.843], [2.045, 1.872, 15.194], [8.637, 3.119, 18.485], [0.234, 1.268, 18.34]]}, "structure_after_r2SCAN": {"cell_angstrom": [10.5, 10.5, 30.0], "elements": "O Si O O O Si Si Si Si O O Si O O Si O O Si O O O Si O O O O O Si Si Si O O O O O Si O Si O Si O O O Si Si O O O Si Si O O Si O Si O O O O O O Si O O Si O O O O O O Si Hf O O Hf O Hf O Hf O O Hf O Hf O O O O O Hf Hf Hf O O Hf O O O Hf O Hf O Hf O O O O Hf Hf Hf Hf O Hf O O O Hf O O O O O Hf O Hf O O O O Hf O O O O Hf O O O O O Hf O O O O O O O O O O O Sn O Sn Nb O O O Sn Sn O Nb Sn Sn O O O", "tags": "0001011010000111101011011110001101000101110000011001111010000110010101112222112111222211111122212211222211112211122221122121221111122111212222111111111111111111111111111", "positions_angstrom": [[9.705, 2.914, 5.578], [5.353, 4.503, 6.989], [2.316, 9.972, 6.103], [6.139, 3.843, 10.94], [0.91, 6.389, 7.918], [1.054, 0.711, 14.441], [6.19, 2.448, 15.947], [0.956, 6.766, 6.319], [0.244, 6.964, 11.545], [6.154, 0.969, 8.184], [7.594, 1.298, 6.016], [10.492, 2.656, 8.728], [0.578, 3.699, 7.633], [5.763, 8.691, 9.08], [5.163, 2.625, 11.446], [1.295, 7.144, 10.302], [2.057, 10.115, 10.527], [9.18, 1.547, 6.354], [5.468, 9.734, 10.092], [6.654, 5.392, 6.609], [1.218, 3.968, 11.911], [2.524, 10.134, 12.072], [1.204, 1.643, 9.106], [3.891, 0.45, 12.367], [9.974, 8.366, 11.788], [6.181, 1.876, 12.49], [9.586, 6.454, 16.886], [7.882, 5.614, 7.615], [3.874, 9.891, 6.639], [2.011, 6.292, 9.104], [4.34, 7.54, 14.676], [6.401, 6.381, 10.214], [5.508, 2.968, 6.472], [9.773, 5.656, 11.28], [10.183, 0.298, 6.005], [0.75, 9.684, 6.568], [4.953, 0.424, 5.936], [7.054, 7.716, 9.53], [9.308, 1.839, 7.953], [2.688, 4.442, 11.336], [9.937, 0.013, 10.273], [3.719, 3.267, 11.782], [0.666, 5.363, 5.496], [6.073, 1.426, 6.618], [3.725, 6.947, 6.802], [9.153, 5.271, 6.77], [5.13, 4.514, 8.61], [2.349, 4.815, 9.752], [10.149, 4.069, 11.475], [10.303, 4.247, 6.311], [4.221, 5.457, 6.344], [9.92, 3.327, 10.058], [0.886, 0.097, 9.53], [8.395, 0.0, 12.391], [6.316, 4.82, 9.699], [3.804, 10.355, 8.203], [9.177, 3.328, 12.564], [2.442, 7.147, 5.866], [4.506, 8.368, 6.564], [0.769, 9.697, 8.201], [0.193, 8.203, 6.102], [9.053, 9.558, 11.235], [7.547, 2.057, 15.052], [7.91, 7.113, 8.265], [4.909, 0.551, 9.153], [1.277, 0.26, 12.913], [7.689, 4.542, 8.836], [4.704, 1.721, 10.167], [3.37, 6.848, 8.398], [3.052, 8.647, 12.533], [7.902, 8.71, 10.454], [3.273, 2.157, 16.028], [1.056, 6.238, 23.713], [1.048, 2.236, 22.145], [1.056, 4.762, 22.329], [4.554, 0.984, 23.725], [7.664, 0.379, 19.553], [3.247, 10.102, 18.545], [2.806, 5.088, 24.145], [0.939, 2.153, 19.988], [0.959, 6.718, 12.934], [10.054, 1.29, 14.683], [6.303, 3.648, 22.619], [6.306, -0.164, 24.151], [1.052, 0.981, 23.724], [8.052, 10.015, 22.33], [9.592, 8.699, 15.689], [4.968, 0.487, 19.259], [2.841, 8.722, 20.28], [6.433, 6.612, 16.752], [6.063, 5.046, 18.035], [4.473, 2.235, 20.045], [8.054, 6.237, 23.715], [4.551, 7.485, 22.137], [1.054, 10.016, 22.323], [9.512, 1.842, 16.632], [2.803, 2.278, 24.099], [8.049, 2.238, 22.139], [2.823, 3.574, 16.77], [9.57, 10.096, 18.938], [6.306, 7.528, 24.093], [8.053, 0.986, 23.723], [4.555, 10.013, 22.336], [2.804, 3.646, 22.623], [9.879, 0.939, 20.392], [0.602, 8.72, 18.308], [7.93, 5.429, 18.728], [9.754, 3.481, 20.541], [6.304, 8.899, 22.621], [9.803, 8.902, 22.609], [2.841, 6.721, 13.498], [9.815, 4.882, 18.163], [8.073, 8.412, 18.5], [4.555, 6.232, 23.72], [2.798, 7.53, 24.09], [9.796, 2.282, 24.101], [8.05, 7.487, 22.13], [0.994, 7.507, 19.983], [2.594, 1.021, 19.863], [9.805, 5.093, 24.143], [4.553, 4.761, 22.33], [9.818, 8.675, 20.52], [9.804, 7.533, 24.08], [4.632, 7.446, 19.999], [4.551, 2.234, 22.14], [2.803, 8.899, 22.615], [8.57, 0.169, 17.217], [2.798, 3.471, 20.492], [2.68, 6.14, 20.054], [6.328, 8.468, 20.565], [7.914, 7.077, 20.051], [9.805, -0.162, 24.141], [6.304, 5.086, 24.143], [10.023, 6.221, 19.783], [4.495, 3.759, 18.691], [8.178, 2.278, 20.033], [2.799, -0.164, 24.144], [6.238, 1.561, 17.281], [8.054, 4.765, 22.328], [1.056, 7.487, 22.126], [6.301, 2.279, 24.094], [9.802, 3.65, 22.624], [6.336, 3.067, 20.427], [2.846, 8.608, 17.102], [6.04, 6.05, 19.997], [4.258, 6.194, 18.004], [1.329, 9.887, 15.367], [1.518, 6.929, 15.351], [4.971, 8.755, 18.381], [3.311, 0.96, 17.108], [6.442, 9.114, 16.293], [1.497, 5.793, 17.657], [3.407, 5.783, 11.887], [8.081, 7.761, 16.557], [2.714, 4.861, 14.324], [5.165, 9.388, 12.692], [2.762, 4.732, 18.776], [10.361, 3.826, 16.314], [1.063, 3.761, 18.792], [6.371, 3.964, 16.431], [1.496, 4.819, 15.783], [6.554, 10.258, 18.006], [4.719, 2.257, 15.271], [0.863, 8.332, 16.318], [8.093, 1.801, 13.126], [4.697, 7.774, 16.553], [2.102, 1.853, 14.936], [8.704, 2.988, 18.146], [0.312, 1.127, 18.033]]}, "run_times": ["melt and quench of 2 cells with the learned potential PET-MAD, 64 runs (169 atoms): 3,264 to 5,570 s each on 4 vCPUs (AMD EPYC, Intel Xeon).", "r²SCAN relaxation, 126 runs (169 atoms): 157 to 1,310 s each on 16 vCPUs (AMD EPYC, Intel Xeon).", "HSE06 single point, 3 runs (169 atoms): 434 to 859 s each on 16 vCPUs (AMD EPYC, Intel Xeon)."]}